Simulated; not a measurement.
{"formula": "Li8Mn4O11", "space_group": "P1", "property": "Bader charges", "method": {"name": "r²SCAN+U (U = 1.7 eV on Mn), with Bader's analysis of the density", "program": "our DFT code", "known_error": "In our tests on over 100 crystals, our DFT code's and VASP's mean charges of an element differed by 0.01 e in the median, and by about 0.3 e at most, in perchlorates, where our DFT code's match a calculation with all the electrons."}, "notes": ["Sites are numbered by element in the order of the structure's list, and are given only where an element's atoms differ by 0.05 e or more.", "A Bader charge is not an oxidation state: in a salt it's usually smaller, and in an alloy it also counts how the atoms share the space.", "Our own script averages the atoms' charges, and gives any maximum of the density on a bond between two like atoms of a non-metal or metalloid to those atoms.", "The remaining notes are on the crystal's structure and ground state.", "In our tests on oxides, the gap in r²SCAN with a U missed measured ones by 0.5 eV on average, and was about as often too wide as too narrow.", "r²SCAN+U can choose the wrong magnetic order, or give one to a crystal that really has none."], "structure": {"cell": {"a": 4.948, "b": 5.027, "c": 8.575, "alpha": 73.48, "beta": 84.38, "gamma": 80.36}, "sites": [["Li", "1a", 0, 0, 0], ["Li", "1a", 0.0043, 0.7239, 0.3165], ["Li", "1a", 0.2631, 0.4739, 0.08], ["Li", "1a", 0.4922, 0.8927, 0.143], ["Li", "1a", 0.5028, 0.5492, 0.4845], ["Li", "1a", 0.5487, 0.1967, 0.8071], ["Li", "1a", 0.7574, 0.971, 0.5628], ["Li", "1a", 0.9869, 0.4112, 0.6165], ["Mn", "1a", 0.2561, 0.8168, 0.7297], ["Mn", "1a", 0.2609, 0.1393, 0.3986], ["Mn", "1a", 0.7445, 0.6309, 0.8997], ["Mn", "1a", 0.7597, 0.2988, 0.2299], ["O", "1a", 0.118, 0.101, 0.2027], ["O", "1a", 0.1495, 0.788, 0.5249], ["O", "1a", 0.3649, 0.8496, 0.9271], ["O", "1a", 0.3616, 0.1874, 0.5923], ["O", "1a", 0.4021, 0.4759, 0.2782], ["O", "1a", 0.6174, 0.9637, 0.3478], ["O", "1a", 0.6158, 0.5869, 0.7071], ["O", "1a", 0.6552, 0.2716, 0.0266], ["O", "1a", 0.8685, 0.6427, 0.1016], ["O", "1a", 0.8909, 0.9637, 0.7819], ["O", "1a", 0.8995, 0.3398, 0.4203]], "relaxed_in": "r²SCAN+U (U = 1.7 eV on Mn)", "starting_structure": "a calculated one from the Open Quantum Materials Database"}, "values": {"mean_charges_e": {"Li": 0.9, "Mn": 1.82, "O": -1.32}, "charges_of_unlike_sites_e": {"Mn1": 1.68, "Mn2": 1.97, "Mn3": 1.66, "Mn4": 1.99, "O1": -1.3, "O2": -1.32, "O3": -1.39, "O4": -1.32, "O5": -1.26, "O6": -1.26, "O7": -1.37, "O8": -1.31, "O9": -1.31, "O10": -1.34, "O11": -1.29}, "mean_basin_volumes_Å3": {"Li": 2.9, "Mn": 8.3, "O": 13.2}}, "ground_state": {"method": "r²SCAN+U", "program": "our DFT code", "energy_above_hull_meV_per_atom": 13, "magnetic_order": "antiferromagnetic"}, "run_times": {"this_property": ["Our DFT code, r²SCAN+U single point with Bader charges (46 atoms, 112 k-points, spin-polarised): 3.7 min on 16 vCPUs (Intel Xeon)."]}}